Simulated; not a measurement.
{"defect": "Cl in place of O", "place": "11.3 Å from the electrode's outer plane at interface 1 and 0.9 Å from the boundary between the oxides, in the amorphous HfO₂", "stack": "amorphous HfO₂ and amorphous SiO₂ between TiN(001) electrodes with 1.7 more O per nm²", "series": ["Cl in place of O, in a stack of amorphous HfO₂ and amorphous SiO₂ between TiN(001) electrodes with 1.7 more O per nm², by its depth", "Impurities in place of O beside the boundary between the oxides, in the film of interface 1, in a stack of amorphous HfO₂ and amorphous SiO₂ between TiN(001) electrodes with 1.7 more O per nm², by the element"], "model": "The clean cell has 311 atoms and an area of 116 Å², with sides of 10.8 and 10.8 Å. It repeats the electrode and the oxide with no vacuum, so it's a shorted capacitor with two interfaces, whose outer planes of metal are 23.0 Å apart. The amorphous HfO₂ lies at interface 1 and reaches 12.2 Å from it, and the amorphous SiO₂ at interface 2. The electrode is 5 atomic planes of rock-salt TiN(001). It has r²SCAN's lattice. The oxide has 2 O atoms beyond its formula for each interface. So thin a glass lies partly in layers along the electrodes. The clean stack has fields of its own, which a charged defect feels: its bands fall towards the boundary between the oxides from both sides, by about 1.2 eV through the SiO₂. The learned potential PET-MAD melted the oxide and cooled it over 19 ps to its bulk's density, with springs that kept the electrode whole, the silica fully bonded and the layers from mixing. r²SCAN took the lowest of 3 such stacks, tried 56 local disturbances on it (none of the last round lowered it by over 0.06 eV), and relaxed its atoms and period. It is one model, and a real interface has many structures. A barrier comes from a straight line through the oxide's inner potentials, extended towards the metal, though in a glass they can bend. ", "method": "Plane-wave PAW DFT, with waves that fade out about a cutoff of 510 eV and end at 561, a shifted 2×2×1 k-mesh and 0.2 eV of Gaussian smearing, extrapolated to none. The meta-GGA r²SCAN and the screened hybrid HSE06 each relaxed all the atoms, and the meta-GGA LAK is a single point on r²SCAN's structures. Each functional's last run had a search for lower electronic states, and a free spin unless a note says otherwise. A hybrid gives the oxide the widest gap of these, and is the least suited to the metal. The learned potential PET-MAD relaxed 14 starts at this site. r²SCAN relaxed 3 of the resulting forms, and then the lowest with its ions moved as for a higher and a lower charge. HSE06 began from r²SCAN's lowest, from any near rival of another charge, and with those moves if a level lay near the Fermi level. Before r²SCAN's lowest form was chosen, another learned potential relaxed 64 distortions of the best so far, and r²SCAN relaxed 2 of the new forms that it gave. The lattice is the clean stack's. Every formation energy includes r²SCAN's step to a 4×4×1 mesh, which is +0.01 eV. The oxide's band edges are its bulk's in the same functional, lined up by the potential at its inner atoms. A glass's lie in the tails of its bands. The cell is neutral, so any charge on the defect comes from the electrodes, whose Fermi level sets it. Every value is for this cell's 8.6 × 10¹³ defects per cm², with no correction to a lone defect. Inside the oxide that density favours smaller charges, lowers a positive defect's levels and raises a negative one's. No value has vibrations or temperature.", "known_errors": "Against 10 measured barriers for electrons, in stacks with stoichiometric interfaces, HSE06 was 1.34 eV off on average (42% of their size), mostly too low. That failed our check, as it did no better between like cases than predicting no change. Against 8 measured barriers for electrons, in stacks with oxidised interfaces, HSE06 was 0.80 eV off on average (25% of their size), mostly too low. That failed our check, as it did no better between like cases than predicting no change. A defect's shift of the barrier had the measured sign in 9 of 9 cases in HSE06, as a median over sites, though 7 of those medians were under 0.1 eV. No formation energy or size of a shift was checked. Where this model's barriers differ from a real gate's, a defect inside the oxide can take another charge there, and its energy differs by about its charge times that. In r²SCAN, doubling the cell's area (at one k-point) lowered the formation energies of charged defects inside the oxide by 0.07 to 0.21 eV in HfO₂ (four cases, averaging 3.5% of their mean size) and by 0.4 to 0.5 eV in SiO₂ (three, 23%). It moved two in amorphous Al₂O₃ by −0.1 and +0.7 eV, the second of which had rebuilt the small cell's glass, and two at an interface by up to 0.06 eV. A harder search, from other random starts, agreed within 0.02 eV in 22 of 23 sampled cases, and lowered one O vacancy in a glass by 1.4 eV (23%). Both used only PET-MAD. Further starts from another learned potential lowered 5 of 50 cases by over 0.1 eV, by a median of 0.4 eV (19%) and up to 4.8, and the method says whether this case had those. No search annealed, so a lower form can still be missed, above all in a glass.", "notes": ["In HSE06 and r²SCAN the bonding also changed over 5 Å from the defect (9 bonds), which is particular to this model, and the bands' shifts include that dipole. Atoms there moved by up to 1.2 Å, so in another cell the energy could differ by half an eV or more.", "In HSE06 charge +1 is only 0.13 eV higher, and may well be the lower for a lone defect.", "By a continuum model that is good to about a factor of two, with a charge of +1 its periodic copies raise the formation energy by roughly 0.1 eV, against a lone defect's between the same electrodes."], "conventions": "A formation energy exchanges atoms with Cl₂ molecules and O₂ molecules. Edges and peaks count from the Fermi level, and the near atoms' places from the defect, with z rising through the oxide from interface 1 to 2. The barrier runs from the Fermi level to the oxide's conduction edge, and HSE06's is for its own relaxed stack. The bands' shift fades towards a far electrode because the two are shorted. A peak is one in the density of Kohn–Sham states on the oxide's atoms near the defect, between −5 and +2.8 eV, and isn't a charge transition level. An orbital of both spins that lay wholly on those atoms would count as two states. The defect's charge state counts from the clean site, and is inferred from the count of electrons, the spin and the electrode's gain of Bader electrons, where those agree. Other charge states are given if they were found within 0.7 eV in r²SCAN, or 0.35 in HSE06. The electrode's gain is a tenth to four fifths of the charge, since the oxide's polarisation offsets part of it, and its outer layer can take part.", "the_site_in_the_clean_stack_in_r²SCAN": [{"atom": "O146", "bonds_angstrom": ["Hf 2.04", "Hf 2.19", "Hf 2.27"], "bader_charge": -1.37}], "formation_energy_eV": {"LAK": 2.87, "r²SCAN": 2.8}, "inferred_charge_state": {"HSE06": "0", "LAK": "+1", "r²SCAN": "+1"}, "other_charge_states_found_eV_higher": {"HSE06": {"+1": 0.13}}, "agreement_of_the_functionals": {"formation_energy": "the same sign in all, with a spread of 0.26 eV, or 9% of its mean size"}, "relaxed_structure": {"HSE06": {"bonds_angstrom": {"Cl312": {"Hf147": 2.6, "Hf228": 2.8}}, "new_bonds_between_host_atoms_angstrom": {"Ti129–O175": 2.06, "Hf137–O178": 2.33, "O144–Hf220": 2.46, "O150–Hf190": 1.92, "O154–Hf215": 2.29, "Hf182–O288": 2.37, "O212–Hf229": 2.8, "O225–Hf229": 2.0}, "broken_bonds_angstrom": {"Hf137–O175": 3.35, "O144–Hf182": 3.08, "O150–Hf229": 3.68, "Hf156–O223": 3.0, "O167–Hf190": 3.69, "O189–Hf220": 3.14, "O203–Hf204": 2.96, "O225–Hf228": 3.78, "Hf229–O247": 3.47}, "largest_move_of_a_host_atom_angstrom": {"within 5 Å": 1.7, "beyond": 1.24}, "near_atoms_angstrom": {"Cl312": [0.0, 0.0, 0.0], "Hf147": [1.35, 1.77, -1.35], "Hf228": [-2.69, 0.68, -0.31], "O171": [1.16, 0.09, -2.79], "O207": [-0.12, -2.71, -1.36], "O135": [-2.36, -0.66, -1.82], "O153": [-1.68, 2.14, -1.46], "O169": [0.21, 3.12, 0.08], "O291": [-0.94, -2.1, 2.13], "O139": [2.39, 2.06, 0.53], "Hf182": [-0.7, -0.87, -3.01], "O241": [0.49, 2.02, 2.48], "O138": [-2.34, 2.21, 1.07], "Hf190": [-0.74, -3.28, 0.48], "Si290": [1.24, 2.87, 1.33], "O167": [-3.24, -0.64, 1.13], "O231": [3.1, -1.59, -0.98]}}, "r²SCAN": {"bonds_angstrom": {"Cl312": {"Hf147": 2.61, "Hf228": 2.82}}, "new_bonds_between_host_atoms_angstrom": {"O150–Hf190": 1.96, "O154–Hf215": 2.38, "Hf182–O288": 2.36, "O225–Hf229": 2.0}, "broken_bonds_angstrom": {"Hf136–O194": 3.07, "O144–Hf182": 3.26, "O150–Hf229": 3.3, "O167–Hf190": 3.74, "O225–Hf228": 3.77}, "largest_move_of_a_host_atom_angstrom": {"within 5 Å": 1.69, "beyond": 1.14}}}, "other_minima_without_the_electronic_search": {"HSE06": [{"eV_higher": 0.13, "bonded_to": "two Hf"}], "r²SCAN": [{"bonded_to": "three Hf"}, {"eV_higher": 1.17, "bonded_to": "three Hf", "spin_in_the_oxide_muB": 1.0}]}, "electrons": {"HSE06": {"oxide_edges_nearest_the_defect_in_the_clean_stack_eV": {"valence": -4.44}, "those_edges_as_the_layer_of_defects_shifts_them_eV": {"valence": -4.42, "conduction": 1.14}, "peaks_that_it_adds_in_that_gap": [{"eV": -0.93, "state": "filled", "states_on_the_near_atoms": 0.5, "mostly_on": ["Hf182", "O207"]}], "bader_electrons_gained_by_the_electrode": -0.03, "bader_charges": {"Cl312": -0.74, "Hf147": 2.75, "Hf228": 2.74}, "their_changes_from_the_clean_stack": {"Hf147": -0.03, "Hf228": 0.0}, "spin_on_the_near_atoms_muB": 0.48, "shift_of_the_oxide's_bands_eV_by_distance_from_that_interface": {"5 Å": -0.19, "7 Å": -0.19, "11 Å": 0.02, "15 Å": 0.19, "19 Å": 0.06}}, "LAK": {"oxide_edges_nearest_the_defect_in_the_clean_stack_eV": {"valence": -3.81}, "those_edges_as_the_layer_of_defects_shifts_them_eV": {"valence": -4.01, "conduction": 0.58}, "peaks_that_it_adds_in_that_gap": [{"eV": 0.3, "state": "empty", "states_on_the_near_atoms": 0.6, "mostly_on": ["Hf182", "Hf190", "O207"]}], "bader_electrons_gained_by_the_electrode": 0.44, "bader_charges": {"Cl312": -0.75, "Hf147": 2.75, "Hf228": 2.75}, "their_changes_from_the_clean_stack": {"Hf147": -0.03, "Hf228": 0.0}, "spin_on_the_near_atoms_muB": 0.0, "shift_of_the_oxide's_bands_eV_by_distance_from_that_interface": {"5 Å": -0.34, "7 Å": -0.48, "11 Å": -0.2, "15 Å": 0.02, "19 Å": 0.02}}, "r²SCAN": {"oxide_edges_nearest_the_defect_in_the_clean_stack_eV": {"valence": -3.67}, "those_edges_as_the_layer_of_defects_shifts_them_eV": {"valence": -3.87, "conduction": 0.57}, "peaks_that_it_adds_in_that_gap": [{"eV": 0.3, "state": "empty", "states_on_the_near_atoms": 0.7, "mostly_on": ["Hf182", "Hf190", "O207"]}], "bader_electrons_gained_by_the_electrode": 0.41, "bader_charges": {"Cl312": -0.74, "Hf147": 2.7, "Hf228": 2.69}, "their_changes_from_the_clean_stack": {"Hf147": -0.03, "Hf228": -0.01}, "spin_on_the_near_atoms_muB": 0.0, "shift_of_the_oxide's_bands_eV_by_distance_from_that_interface": {"5 Å": -0.32, "7 Å": -0.46, "11 Å": -0.2, "15 Å": 0.03, "19 Å": 0.02}}}, "run_times": ["search of the defect's forms with the learned potential PET-MAD (311 atoms): 313 s on 16 vCPUs (AMD EPYC).", "relaxation with r²SCAN, 2 runs (311 atoms): 142 to 2,699 s each on 16 vCPUs (AMD EPYC, Intel Xeon Platinum 8259CL).", "single point with r²SCAN, 4 runs (311 atoms): 472 to 2,710 s each on 32 vCPUs (AMD EPYC, AMD EPYC 9755).", "relaxation with r²SCAN, 7 runs (311 atoms): 1,397 to 2,832 s each on 32 vCPUs (AMD EPYC 9755, Intel Xeon).", "relaxations with a learned potential, and not DFT (311 atoms): 14 s on one shared H100.", "single point with HSE06, 3 runs (311 atoms): 299 to 344 s each on one H100.", "relaxation with HSE06, 3 runs (311 atoms): 56 to 94 s each on one H100.", "single point with HSE06 (311 atoms): 262 s on one H200.", "relaxation with HSE06 (311 atoms): 4,223 s on 60 vCPUs (AMD EPYC).", "run in the DFT code that needed a larger machine, 2 runs (311 atoms): 977 to 1,264 s each on 60 vCPUs (AMD EPYC).", "single point with LAK, 2 runs (311 atoms): 738 to 2,755 s each on 32 vCPUs (AMD EPYC, AMD EPYC 9755)."]}